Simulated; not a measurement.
{"formula": "Ga2S3", "space_group": "Cc", "property": "core-level binding energy in X-ray photoemission", "of": {"line": "S 2p3/2"}, "method": {"name": "HSE06 without the valence electrons' spin–orbit coupling, with a core electron taken out of one atom in a supercell of 40 atoms, and the valence electrons relaxed (ΔSCF)", "program": "dft", "known_error": "In our tests without moments, this calculation in HSE06 missed 25 measured lines of B to Ti by 0.45 eV on average, mostly on the low side."}, "notes": ["The hole leaves the supercell charged. The DFT code adds 0.39 eV for its periodic images, with the electrons' permittivity of 5.3 to 5.6 that it gives in r²SCAN.", "Counted from the valence band's top, an energy tells as much of that top as of the atom's charge, and a spectrum that is counted from the Fermi level would lie higher.", "The sites of S are numbered as the structure lists them, and a value without a site is the mean over its atoms.", "The energies are the calculation's own, with no measured line to set their scale. In the supercell, the DFT code's search for a lower state of the electrons was off. Satellites, vibrations and surfaces are left out.", "The remaining notes are on the crystal's structure and ground state.", "The gap in r²SCAN is typically 20 to 30% too narrow, by our tests."], "values": {"binding_energy_from_the_valence_band_top_eV": 160.7, "binding_energy_from_the_valence_band_top_by_site_eV": {"S1": 160.98, "S2": 160.11, "S3": 161.01}, "counted_from": "the valence band's top"}, "structure": {"cell": {"a": 11.254, "b": 6.459, "c": 7.059, "beta": 121.07}, "sites": [["Ga", "4a", 0, 0.0663, 0], ["Ga", "4a", 0.159, 0.4024, 0.4902], ["S", "4a", 0.0304, 0.4128, 0.1076], ["S", "4a", 0.202, 0.0894, 0.6343], ["S", "4a", 0.3631, 0.4129, 0.117]], "relaxed_in": "r²SCAN", "starting_structure": "a measured one from the Crystallography Open Database"}, "ground_state": {"method": "r²SCAN", "program": "dft", "energy_above_hull_meV_per_atom": 0, "magnetic_order": "none"}, "notes_on_the_results": {"notes": ["The same calculation in plain r²SCAN gives a mean of 163.17 eV. Part of that difference is the core's own, and alike in all of the element's crystals."]}, "run_times": {"this_property": ["HSE06 single point (10 atoms, 16 k-points): 12 s on 16 vCPUs (AMD EPYC).", "r²SCAN DFPT permittivity and Born charges with their ground state (10 atoms, 100 k-points, 100-point k-mesh for the density and further k-points of its own for the field's response): 34 s on 16 vCPUs (Intel Xeon).", "pydefect, image-charge correction: 2 s on 4 vCPUs (AMD EPYC).", "HSE06 ΔSCF core-level binding energy from a ground state and a spin-polarised core-hole run, 3 runs (40 atoms, 4 k-points): 11 to 13 min each on 16 vCPUs (AMD EPYC), summing to 38 min.", "r²SCAN single point (10 atoms, 16 k-points): 9 s on 4 vCPUs (AMD EPYC).", "r²SCAN ΔSCF core-level binding energy from a ground state and a spin-polarised core-hole run, 3 runs (40 atoms, 4 k-points): 22 to 32 s each on 16 vCPUs (AMD EPYC), summing to 80 s.", "Together these used 11 vCPU-hours."]}}